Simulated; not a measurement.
{"formula": "RaCoF6", "space_group": "P-1", "property": "refractive index and optical absorption", "method": {"name": "r²SCAN+U by independent particles, moved to HSE06's gap, without excitons, local fields, phonons or spin–orbit coupling", "program": "dft", "known_error": "We have no test on magnets, and in our tests on 54 other crystals with direct gaps over 1.2 eV, it missed the refractive index measured below the gap by 3% on average."}, "notes": ["In a magnet one shift for all transitions is crude, and those within an ion's own shell, which colour many such crystals, are missing.", "The onsets share the error of HSE06's gap. In our tests on 44 magnetic insulators of 3d metals, HSE06 missed the measured gap, mostly an edge of absorption, by 0.7 eV on average, and was usually too wide.", "The remaining notes are on the crystal's structure and ground state.", "The crystal's structure is within 0.1 Å of space group R-3.", "Nearly all the compounds of Ra from which the hull is built are copies of like elements' compounds, so a missing competing phase is likelier than usual.", "In our tests on five chlorides and bromides, the gap in r²SCAN with a U was up to 1.5 eV too narrow. We have tested no fluoride, whose gap may be several eV too narrow.", "r²SCAN+U can choose the wrong magnetic order, or give one to a crystal that really has none.", "With a U, an order of the d orbitals can distort a crystal far more than it really does."], "structure": {"cell": {"a": 4.845, "b": 4.898, "c": 4.902, "alpha": 98, "beta": 97.88, "gamma": 98.02}, "sites": [["Ra", "1a", 0, 0, 0], ["Co", "1h", 0.5, 0.5, 0.5], ["F", "2i", 0.2014, 0.573, 0.2823], ["F", "2i", 0.2829, 0.2016, 0.5726], ["F", "2i", 0.4271, 0.7181, 0.7985]], "relaxed_in": "r²SCAN+U (U = 2.3 eV on Co)", "starting_structure": "a guess, made by putting other elements into another crystal's structure, with its cell estimated from like compounds, by learned potentials and a fit to DFT's volumes"}, "values": {"refractive_index_at_long_wavelengths": 1.71, "electronic_permittivity": 2.93, "refractive_index_at_589_nm": 1.75, "refractive_index_at_589_nm_by_polarisation": {"at 44° from c": 1.74, "at 34° from b": 1.75, "at 48° from a": 1.76}, "birefringence_at_long_wavelengths": 0.025, "birefringence_at_589_nm": 0.027, "abbe_number": 25, "onset_of_direct_absorption_at_1_per_μm_eV": 4.18, "onset_above_band_gap_eV": 0.4, "onset_of_direct_absorption_at_10_per_μm_eV": 4.73, "direct_absorption_at_589_nm_per_μm": 0, "efficiency_of_an_ideal_solar_cell_0.5_μm_thick_by_direct_absorption_percent": 0.1}, "ground_state": {"method": "r²SCAN+U", "program": "dft", "energy_above_hull_meV_per_atom": 0, "magnetic_order": "antiferromagnetic"}, "notes_on_the_results": {"notes": ["Every transition is moved up by 1.59 eV, which makes the least direct gap 3.78 eV, as in HSE06. That is also its band gap.", "The transition across r²SCAN+U's least direct gap is forbidden or nearly so: its Kane energy 2|p|²/m is under 0.01 eV. No transition at that point up to 3.0 eV higher has a mean Kane energy of 1 eV.", "Direct absorption that is under 1 per μm, but can still matter in a thick piece, begins at the least direct gap of 3.78 eV.", "Some polarisation reaches 1 per μm at 3.93 eV, and at 4.35 eV all of them do, a spread of 0.41 eV. The first polarisation lies at 32° from c and the last at 27° from a, 85° apart. In between, the strongest absorption falls back to 0.62 per μm, at 4.12 eV.", "Up to 11 eV, the mean ε₂, smoothed by 0.1 eV, has peaks of 2.8 at 5.8 eV, 5.0 at 7.2 eV and 4.4 at 8.0 eV.", "The remaining notes are on the crystal's structure and ground state.", "The crystal's relaxation began in space group R-3 with 8 atoms in the primitive cell, and didn't keep that symmetry."]}, "run_times": {"this_property": ["HSE06 single point with band energies (16 atoms, 40 k-points, bands at 5 k-points, spin-polarised): 99 s on 32 vCPUs (Intel Xeon).", "r²SCAN+U single point with independent-particle optics, 2 runs (16 atoms, 192 k-points, spin-polarised): 2.5 min (1 k-point for the optics, 44 empty bands) and 15 min (69 empty bands, k·p interpolation between the k-points) on 16 vCPUs.", "Together these used 5.5 vCPU-hours."]}}